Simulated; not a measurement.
{"formula": "CsTcBr6", "space_group": "C2/m", "property": "band gap", "method": {"name": "HSE06, without phonons or spin–orbit coupling", "program": "dft", "known_error": "In our tests HSE06 left no gap in two magnets that are measured to have one of about 1 eV or more."}, "notes": ["The calculation keeps the crystal's symmetry, so it could miss a gap that needs orbitals or charges to order, or atoms to pair.", "Spin–orbit coupling, which is left out, can open a gap in a partly filled 4d or 5d shell.", "The remaining notes are on the crystal's structure and ground state.", "Without a U, r²SCAN+rVV10 can turn an insulating oxide or halide with moments into a metal.", "r²SCAN+rVV10 can give a metal moments that are too large, or that the real one lacks, and can choose the wrong order."], "values": {"band_gap_eV": 0.0}, "structure": {"cell": {"a": 10.857, "b": 6.996, "c": 8.914, "beta": 126.31}, "sites": [["Cs", "2a", 0, 0, 0], ["Tc", "2d", 0, 0.5, 0.5], ["Br", "4i", 0.2812, 0, 0.5212], ["Br", "8j", 0.1294, 0.2488, 0.7465]], "relaxed_in": "r²SCAN+rVV10", "starting_structure": "a calculated one from the Alexandria database"}, "ground_state": {"method": "r²SCAN+rVV10", "program": "dft", "energy_above_hull_meV_per_atom": 97, "band_gap_eV": 0.0, "magnetic_order": "ferromagnetic"}, "notes_on_the_results": {"notes": ["Neither spin has a gap at the Fermi level in HSE06."]}, "run_times": {"this_property": ["HSE06 single point with band energies, 2 runs (8 atoms, 63 k-points, bands at 11 k-points, spin-polarised): 37 to 53 s each on 16 vCPUs (Intel Xeon).", "PBEsol+U single point, 6 runs (8 atoms, 15 k-points, spin-polarised): 7 to 10 s each on 4 vCPUs (Intel Xeon), summing to 51 s.", "PBEsol+U search for the lowest filling of the orbitals (8 atoms, 15 k-points, spin-polarised, light settings): 6 s on 4 vCPUs (Intel Xeon).", "Together these used 28 vCPU-minutes."]}}